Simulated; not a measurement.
{"formula": "Sr2YCu3O7", "space_group": "Pmmm", "property": "band gap", "method": {"name": "HSE06, without phonons or spin–orbit coupling", "program": "dft", "known_error": "In our tests HSE06 left no gap in two magnets that are measured to have one of about 1 eV or more."}, "notes": ["The calculation keeps the crystal's symmetry, so it could miss a gap that needs orbitals or charges to order, or atoms to pair.", "The remaining notes are on the crystal's structure and ground state.", "Without a U, r²SCAN can turn an insulating oxide or halide with moments into a metal.", "r²SCAN can give a metal moments that are too large, or that the real one lacks, and can choose the wrong order."], "caution": "Some of these results are doubtful; see the notes after them.", "values": {"band_gap_eV": 0.0, "sizes_of_the_largest_moments_within_atomic_spheres_μB": {"Cu": 0.68}}, "structure": {"cell": {"a": 3.7, "b": 3.84, "c": 11.362}, "sites": [["Sr", "2q", 0, 0, 0.3199], ["Y", "1a", 0, 0, 0], ["Cu", "1h", 0.5, 0.5, 0.5], ["Cu", "2t", 0.5, 0.5, 0.1506], ["O", "1d", 0.5, 0, 0.5], ["O", "2r", 0, 0.5, 0.1243], ["O", "2s", 0.5, 0, 0.1292], ["O", "2t", 0.5, 0.5, 0.3379]], "relaxed_in": "r²SCAN", "starting_structure": "a calculated one from the Materials Project"}, "ground_state": {"method": "r²SCAN", "program": "dft", "energy_above_hull_meV_per_atom": 19, "band_gap_eV": 0.0, "magnetic_order": "antiferromagnetic"}, "notes_on_the_results": {"notes": ["HSE06's run for the gap ends with other moments than the ground state's: the moment on one Cu goes from 0.02 to 0.34 μB.", "The remaining notes are on the crystal's structure and ground state.", "Learned potentials relaxed some other structures of this formula and put them higher, and DFT didn't calculate them, so one may still be lower."]}, "run_times": {"this_property": ["HSE06 single point with band energies, 2 runs (26 atoms, 75 k-points, bands at 9 k-points, spin-polarised): 26 to 29 min each on 32 vCPUs (AMD EPYC).", "PBEsol+U single point, 2 runs (26 atoms, 9 k-points, spin-polarised): 12 to 14 s each on 4 vCPUs (AMD EPYC).", "PBEsol+U search for the lowest filling of the orbitals (26 atoms, 9 k-points, spin-polarised, light settings): 2.4 min on 4 vCPUs (AMD EPYC).", "Together these used 29 vCPU-hours."]}}